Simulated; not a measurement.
{"defect": "a dangling bond on Si, backed by three Si", "passivant": "P in place of the Si", "place": "0.6 Å into the Si from interface 2, the lower (001) face of Si under HfSiO₄", "stack": "HfSiO₄ on Si(001)", "series": ["one dangling bond's passivants (at H126, a dangling bond on Si, backed by three Si) in a stack of HfSiO₄ on Si(001), by the passivant", "P in place of the Si on the dangling bonds in a stack of HfSiO₄ on Si(001)"], "model": "The clean cell has 234 atoms and is 10.9 × 10.9 Å in the plane. It repeats 17 Å of Si and 16 Å of amorphous HfSiO₄, with no vacuum. The cell is a periodic stack of 17 Å of Si(001), at its own r²SCAN lattice in the plane, and 16 Å of amorphous HfSiO₄, of about 5.5 g/cm³. The channel's two faces have 24 Si–O and 4 Si–H bonds, and 2 Si–Si between their own atoms. The film has just enough oxygen to close every shell. The learned potentials NEP89 and PET-MAD melted the film and cooled it over about 160 ps, with restraints that kept the faces' chosen bonds, the layers and a small dipole, and kept it from crystallising. It was chosen from several such quenches for a clean gap and a weak field in the channel, in r²SCAN. r²SCAN made and undid 24 defects in it, to let it settle, and relaxed its atoms and its period. A real interface has many local structures, and this is only one model.", "method": "Plane-wave PAW DFT in our DFT code, with waves that fade out about a cutoff of 510 eV and end at 561, the one k-point (¼, ¼, ¼) and 0.01 eV of Gaussian smearing. The meta-GGA r²SCAN and the screened hybrid HSE06 each relaxed all the atoms, at a fixed lattice. The learned potential PET-MAD, which knows no charge, relaxed 11 starts of the bare defect and 14 with the passivant, and proposed their forms. Rough neutral single points, and then the relaxed states' orbitals, suggested which charges could be stable with the Fermi level between about -1.6 and 2.6 eV on HSE06's scale below. No charge past ±4 was tried, nor past ±2 in a cell that differs from the clean one only by an O atom or an added H. r²SCAN relaxed the likeliest forms, and any that were built by rule, with the charge +1, 0 or −1 when bare and 0, −1 or −2 with the passivant. HSE06 relaxed the lowest of them, and further starts. Each charge's lowest state was then solved again with a free spin and a search for lower electronic states. A charge counts only if it stays at the defect, and its periodic images are removed by this study's own solution of Komsa and Pasquarello's model for layered dielectrics. The single points are only of the charges that HSE06 holds. So small a cell can't show a shallow level. A layer's band edges are calculated apart, in the same functional on a k-mesh, and lined up by the potential at its inner atoms. They are the bulk material's, and lack a thin layer's confinement, though a monolayer's are those of the lone sheet. A crystal's have r²SCAN's shift from spin–orbit coupling, which nothing else has, and a glass's lie in the tails of its bands. No energy has vibrations or temperature.", "known_errors": "Against 10 measured activation energies of H₂'s reaction with dangling bonds and of the H's loss, with zero-point terms, HSE06 was 0.35 eV off on average (16% of their size). That missed our marks, but beat predicting no change between like cases. The others' mean misses were: HISS 0.36 eV (17%), r²SCAN 0.39 eV (18%). At the Si and Ge of a channel, its barriers counted from H₂ in the gas were on average 0.33 eV too low (21%), and its energies to free an H atom 0.48 eV too high (18%). Some of the measured barriers count from H₂ dissolved in the oxide, which could move that first error by 0.1 eV (6%) either way. Those are all in Si, SiGe, SiC or SiO₂, and no other material's, passivant's or step's energy was checked. r²SCAN's anharmonic X–H stretches were on average 2.6% from 12 measured ones, some of them on free surfaces. That failed our check, as it did no better between like cases than predicting no change. Against 10 measured levels of dangling bonds at Si and SiC under SiO₂, HSE06 was 0.58 eV off on average (28% of the gap). That failed our check, as it did no better between like cases than predicting no change. On Si its +1/0 levels were on average 0.31 eV too low (28%), and its 0/−1 levels 0.13 eV too high (12%). On SiC those of a C adatom over a second-layer C, which may not be the measured centre, were 2.01 eV too high (62%). Against 46 measured levels of main-group defects in bulk crystals, placed in the middle of such stacks' channels, HSE06 gave a value for 43, and was 0.13 eV off on average (7% of the gap). That missed our marks, but beat predicting no change between like cases. Against 24 measured levels of transition metals placed likewise, HSE06 was 0.18 eV off on average (13% of the gap). That passed our check. Against 9 measured levels in insulators, which are less surely assigned, HSE06 gave a value for 7, and was 0.54 eV off on average (8% of the insulator's calculated gap), mostly too low. That missed our marks, but beat predicting no change between like cases. Against 36 measured valence offsets at insulators, HSE06 was 0.73 eV off on average (36% of their size), mostly too low. That missed our marks, but beat predicting no change between like cases. HSE06's isotropic hyperfine couplings were a median of 22% from 9 measured ones. That missed our marks, but beat predicting no change between like cases. A 4×4 k-mesh moved r²SCAN's formation energies of seven defects by up to 0.03 eV (about 1%) in a stack on Si that is 12 Å wide, and a Si vacancy's by 0.18 eV (about 5%) in one of 11 Å. The search for forms had one round unless the method says two, and it can miss a lower one, above all in a glass. After one round, a harder search put some charge over 0.1 eV lower in r²SCAN in 18 of 70 random defects, by 0.55 eV on average (19% of those formation energies) and up to 1.3. After two, a third round did so in 8 of 50 others, by 0.47 eV on average (23% of those formation energies) and up to 1.0. A state with fewer than two unpaired electrons had our DFT code's light search for lower electronic states, and its standard one lowered none of 180 such states. In 139 defects, VASP's r²SCAN levels on the same structures differed by 0.02 eV on average (0.8% of the first layer's HSE06 gap). In 73 cases drawn at random, a wider search from another seed found a passivated form over 0.1 eV lower in r²SCAN for 21, by up to 3.44 eV (74% of its binding energy). In 69 cases, VASP's r²SCAN binding energy on the same structures differed by 0.03 eV on average (0.5%).", "notes": ["With the passivant: Other charges were tried only in r²SCAN, which gave none that HSE06 took up. This cell can't show a shallow level."], "conventions": "Edges, levels and orbitals count from each functional's own valence edge of Si, where that layer comes nearest to the bare defect. A built-in field makes that edge vary with depth, which moves any energy that changes the charge. A binding energy is what it takes to remove the passivant, and a reaction energy is negative where passivation gives energy off. A solid element has its r²SCAN structure, a dense k-mesh, and no spin unless it's Cr, Mn, Fe, Co or Ni. An energy at an edge or at mid-gap has the Fermi level there in Si, and each defect in its lowest held charge. Atoms keep their numbers in the clean stack, added ones follow those, and z runs across the layers. Each near atom is at its periodic image nearest the defect, so a bond may cross the cell's edge. An IAO charge is an atom's charge in our DFT code's intrinsic atomic orbitals.", "band_edges_eV": {"HSE06": {"Si": {"valence": 0.0, "conduction": 1.13}, "amorphous HfSiO₄": {"valence": -3.33, "conduction": 2.57}}, "HISS": {"Si": {"valence": 0.0, "conduction": 1.41}, "amorphous HfSiO₄": {"valence": -3.78, "conduction": 2.96}}, "TASK": {"Si": {"valence": 0.0, "conduction": 1.0}, "amorphous HfSiO₄": {"valence": -3.08, "conduction": 2.63}}, "r²SCAN": {"Si": {"valence": 0.0, "conduction": 0.76}, "amorphous HfSiO₄": {"valence": -2.79, "conduction": 1.96}}, "G₀W₀ from HSE06, in the bulk crystal, on HSE06's scale, with no like correction to the defect's levels": {"known_error": "G₀W₀'s edges aren't shown to be better than the hybrids'. It has no vertex terms or vibrations, its gap of Si is 1.41 eV, or 26% over the 1.12 measured at room temperature, and a start from r²SCAN made seven crystals' gaps 6 to 15% narrower.", "Si": {"valence": -0.55, "conduction": 0.86}}}, "reaction_energy_at_mid-gap_eV": {"exchanging atoms with black P and Si": {"HSE06": -1.43, "HISS": -1.45, "r²SCAN": -1.38}}, "effect on the gap of Si": {"bare, it has a deep level in the gap; with the passivant, it is neutral across the gap": ["HSE06", "HISS", "r²SCAN"]}, "lowest_held_charges_as_the_Fermi_level_rises_through_that_gap": {"bare": {"HSE06": ["+1", "0", "−1"], "HISS": ["+1", "0", "−1"], "TASK": ["0", "−1"], "r²SCAN": ["0", "−1"]}, "passivated": {"HSE06": ["0"], "HISS": ["0"], "r²SCAN": ["0"]}}, "charge_transition_levels_eV": {"bare": {"+1/0": {"HSE06": 0.09, "HISS": 0.2, "TASK": -0.28, "r²SCAN": -0.18}, "0/−1": {"HSE06": 0.85, "HISS": 1.21, "TASK": 0.57, "r²SCAN": 0.6}}, "passivated": "No deep level was found."}, "agreement_of_the_functionals": {"all_give_the_reaction_with_the_elements_one_sign": true, "all_give_one_effect_on_the_gap": true}, "bare_at_mid-gap_in_HSE06": [{"charge": "0", "net_spin_moment_mu_B": 1, "atoms": [{"atom": "Si8", "bonds_angstrom": {"Si15": 2.327, "Si16": 2.334, "Si5": 2.396}, "bond_angles_degrees": [105.0, 111.9, 112.3], "iao_charge": -0.04, "iao_charge_in_the_clean_stack": 0.07}], "largest_move_of_a_host_atom_angstrom": {"within 5 Å": 0.07, "beyond": 0.01}, "hirshfeld_spins": {"Si8": 0.58}, "hyperfine_couplings_MHz": [{"atom": "Si8", "isotope": "Si-29", "isotropic": -302.1, "principal_values": [-438.1, -234.6, -233.5]}, {"atom": "Si22", "isotope": "Si-29", "isotropic": -40.5, "principal_values": [-47.0, -38.2, -36.5]}, {"atom": "Si23", "isotope": "Si-29", "isotropic": -37.9, "principal_values": [-44.1, -35.5, -34.1]}, {"atom": "Si5", "isotope": "Si-29", "isotropic": -9.9, "principal_values": [-17.4, -7.0, -5.4]}], "localised_orbitals": [{"eV": -0.24, "spin": "up", "filling": 1.0, "share_on_the_near_atoms": 0.69, "largest_shares": {"Si8": 0.35, "Si16": 0.06}}, {"eV": 1.22, "spin": "down", "filling": 0.0, "share_on_the_near_atoms": 0.66, "largest_shares": {"Si8": 0.35}}], "included_correction_for_periodic_images_eV": 0.0}], "passivated_in_HSE06": [{"charge": "0", "net_spin_moment_mu_B": 0, "atoms": [{"atom": "P235", "bonds_angstrom": {"Si15": 2.285, "Si16": 2.3, "Si5": 2.356}, "bond_angles_degrees": [99.4, 106.0, 106.6], "iao_charge": -0.27}], "new_bonds_angstrom": {"Si5–P235": 2.36, "Si15–P235": 2.28, "Si16–P235": 2.3}, "largest_move_of_a_host_atom_angstrom": {"within 5 Å": 0.12, "beyond": 0.05}, "included_correction_for_periodic_images_eV": 0.0, "near_atoms_angstrom": {"P235": [0.0, 0.0, 0.0], "Si15": [-0.99, -1.65, 1.24], "Si16": [1.63, 0.94, 1.33], "Si5": [-1.77, 1.56, -0.05], "O123": [-2.26, 1.53, -1.59], "Si22": [0.39, 2.31, 2.76], "Si23": [-2.34, -0.47, 2.76], "Si13": [-0.95, 3.49, 1.22], "O188": [-1.24, -0.12, -3.62], "Si7": [-2.6, -2.82, -0.12], "Si1": [2.87, 2.58, 0.14], "Si12": [-3.6, 0.89, 1.32], "Si24": [0.43, -3.1, 2.51], "Si19": [3.06, -0.45, 2.64], "O118": [1.8, 3.69, -0.4], "O125": [-2.17, -3.26, -1.63], "O116": [-3.86, -1.81, -0.46]}}], "charges_tried_and_not_held_with_the_passivant": {"r²SCAN": {"−1": "an electron lay in the stack's own empty states, wholly or in part", "−2": "an electron lay in the stack's own empty states, wholly or in part"}}, "run_times": ["r²SCAN relaxation in our DFT code, 11 runs (233 to 234 atoms): 97 to 539 s each on 16 vCPUs (AMD EPYC, AMD EPYC 9755, Intel Xeon).", "search of the defect's forms with the learned potential PET-MAD, 2 runs (233 atoms): 281 to 331 s each on 16 vCPUs (AMD EPYC).", "r²SCAN single point with a search for lower states in our DFT code, 4 runs (233 to 234 atoms): 191 to 546 s each on 16 vCPUs (AMD EPYC, Intel Xeon).", "r²SCAN rough single points on the proposed forms in our DFT code, 3 runs (233 atoms): 81 to 367 s each on 16 vCPUs (AMD EPYC, Intel Xeon).", "HSE06 relaxation in our DFT code (234 atoms): 419 s on 16 vCPUs (AMD EPYC).", "HSE06 single point with a search for lower states in our DFT code, 4 runs (233 to 234 atoms): 46 to 58 s each on one H200.", "HSE06 relaxation in our DFT code, 3 runs (233 atoms): 17 to 27 s each on one H200.", "HISS single point with a search for lower states in our DFT code, 3 runs (233 atoms): 854 to 1,445 s each on 32 vCPUs (AMD EPYC, Intel Xeon).", "HISS single point with a search for lower states in our DFT code, 2 runs (233 to 234 atoms): 67 to 94 s each on one H100.", "TASK single point with a search for lower states in our DFT code, 4 runs (233 to 234 atoms): 209 to 420 s each on 16 vCPUs (AMD EPYC, Intel Xeon).", "r²SCAN relaxation in our DFT code, 5 runs (233 atoms): 12 to 18 s each on one H100.", "r²SCAN single point with a search for lower states in our DFT code (233 atoms): 16 s on one H100.", "HSE06 relaxation in our DFT code (233 atoms): 16 s on one H100.", "HSE06 single point with a search for lower states in our DFT code (233 atoms): 49 s on one H100."]}